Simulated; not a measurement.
{"formula": "CsK2Ho(PO4)2", "space_group": "P-3m1", "property": "point defect", "of": {"defect": "interstitial O"}, "method": {"name": "HSE06 supercell at one k-point, with the atoms held where r²SCAN left them after a search in PBEsol, and corrected for its size", "program": "VASP 6.6.1, with our DFT code for the band gap and the permittivities, and pydefect 0.10.1 for the correction"}, "notes": ["Charges from +2 to −2 were calculated, in a supercell of 56 atoms whose images lie 9.8 Å apart. There, at one mean-value k-point, away from Γ, VASP relaxed 16 defect structures with PBEsol, and then, with r²SCAN, the best at each charge that the defect held. A relaxation stops, often at its first step in the second functional, once it is predicted to gain under 4 meV more in the first or 8 meV in the second, and that gain is counted. One that runs out of steps may have up to 50 meV left. The size correction (after Kumagai and Oba) uses a static permittivity of 8.0 to 8.7 by axis.", "Only its likeliest places were calculated, so a lower one may have been missed.", "The remaining notes are on the crystal's structure and ground state.", "Ho is calculated as trivalent, with its 4f electrons held in the core, so their moment and levels are left out. Its PAW file is pslibrary's, regenerated with an added f projector that was set by agreement with VASP.", "The gap in r²SCAN is usually too narrow, but the 4f levels that are left out, above all Pr's and Tb's, can really lie inside a wide gap, and make the real one narrower still."], "caution": "Some of these results are doubtful; see the notes after them.", "values": {"stable_charges": null, "transition_levels": null}, "structure": {"cell": {"a": 5.651, "c": 7.955}, "sites": [["Cs", "1a", 0, 0, 0], ["K", "2d", "1/3", "2/3", 0.254], ["Ho", "1b", 0, 0, 0.5], ["P", "2d", "1/3", "2/3", 0.7313], ["O", "2d", "1/3", "2/3", 0.9214], ["O", "6i", 0.1849, 0.8151, 0.6624]], "relaxed_in": "r²SCAN", "starting_structure": "a measured one from the Crystallography Open Database"}, "ground_state": {"method": "r²SCAN", "program": "our DFT code", "energy_above_hull_meV_per_atom": 0, "magnetic_order_without_4f_moments": "none"}, "notes_on_the_results": {"notes": ["VASP then ran HSE06 on five of the defect's structures and on the perfect cell, with the atoms held. Those are the states that were stable in r²SCAN or might become so, and the hybrid hasn't tested any other charge. The valence-band top is the perfect cell's highest level, moved by r²SCAN's step from its k-point to the true top, and the gap of 6.8 eV is HSE06's by our DFT code. The 4f electrons of Ho are held in the core, so any band edge, level or trapping that they would bring is left out.", "Its levels in HSE06 aren't settled, since not every run finished soundly.", "Counting from the valence-band top, the study from r²SCAN's energies, in the same gap, has (+1/0) at 1.36 eV; (0/−1) at 3.66 eV; (−1/−2) at 3.87 eV.", "These further numbers aren't settled. By HSE06's own states, at +1, 0, −1 and −2, (+1/0) lies 1.34 eV above the valence-band top, and (0/−2) lies 2.97 eV below the conduction-band bottom."], "on_the_method": {"known_error": "This sort of defect wasn't checked systematically, but donors' levels deeper than 0.1 eV were 0.3 eV from measured ones on average, and anion vacancies' 0.5 eV."}}, "run_times": {"this_property": ["Our DFT code, r²SCAN single point (14 atoms, 48 k-points): 7 s on 4 vCPUs (AMD EPYC).", "Our DFT code, HSE06 single point with band energies (14 atoms, 36 k-points, bands at 1 k-point): 33 s on 16 vCPUs (AMD EPYC).", "Our DFT code, r²SCAN single point with band energies (14 atoms, 100 k-points, bands at 4 k-points): 12 s on 4 vCPUs (AMD EPYC).", "Our DFT code, r²SCAN DFPT Γ-point phonons, permittivity and Born charges with their ground state (14 atoms, 48 k-points): 2.5 min on 16 vCPUs (AMD EPYC).", "pydefect, finite-size charge corrections, 18 runs: 2 to 3 s each on 4 vCPUs, summing to 44 s.", "Its runs, timed or not, include those on the perfect crystal, and the semilocal search for the defect's structures."]}}